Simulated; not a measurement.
{"formula": "KCr5Se8", "space_group": "C2/m", "property": "magnetocrystalline anisotropy and orbital moments", "method": {"name": "r²SCAN with spin–orbit coupling, in the projected form, by second variation, without the spins' canting", "program": "dft", "known_error": "On insulators with first-row d³ or high-spin d⁵ ions in our tests, it missed the measured anisotropy by up to 0.35 meV per magnetic atom. On eight of those in the DFT code, second variation missed by up to 0.13 meV, which was half of that crystal's measured value, and gave the wrong sign for one with a tiny anisotropy. r²SCAN has no unique form for spins that can tilt. On 60 random magnets with small cells, in the DFT code but with older PAW data and coarser k-meshes, the spin–orbit part in its multicollinear form, which we trust less, differed from the projected form's by a median of 21%, and had the other sign for 6."}, "notes": ["The anisotropy is for 0 K, and includes the dipolar energy. We haven't tested the orbital moments against measurements.", "An element's sites are numbered as they come in the structure.", "The remaining notes are on the crystal's structure and ground state.", "r²SCAN can choose the wrong magnetic order, or give one to a crystal that really has none."], "caution": "Some of these results are doubtful; see the notes after them.", "values": {"anisotropy_constant_MJ_per_m3": 0.027, "anisotropy_energy_meV_per_magnetic_atom": 0.01, "easy_axis": "[0.85 0 1]", "hard_axis": "b", "direction_is_clear_of_the_known_error": false, "spin_magnetisation_T": 0.57, "orbital_moments_μB": {"spins along [0.85 0 1]": {"Cr1": 0.004, "Cr2": 0.003, "Se1": 0.007, "Se2": 0.003, "Se3": 0.009, "Se4": 0.008}, "spins along [−0.17 0 1]": {"Cr1": -0.001, "Cr2": 0.003, "Se1": 0.005, "Se2": 0.004, "Se3": 0.008, "Se4": 0.008}}}, "structure": {"cell": {"a": 18.958, "b": 3.677, "c": 9.103, "beta": 105.41}, "sites": [["K", "2a", 0, 0, 0], ["Cr", "2d", 0, 0.5, 0.5], ["Cr", "4i", 0.1579, 0, 0.4745], ["Cr", "4i", 0.2045, 0, 0.8343], ["Se", "4i", 0.0761, 0, 0.6509], ["Se", "4i", 0.2619, 0, 0.3442], ["Se", "4i", 0.3298, 0, 0.0115], ["Se", "4i", 0.4162, 0, 0.677]], "relaxed_in": "r²SCAN", "starting_structure": "a calculated one from the Materials Project"}, "ground_state": {"method": "r²SCAN", "program": "dft", "energy_above_hull_meV_per_atom": 0, "magnetic_order": "ferromagnetic"}, "notes_on_the_results": {"notes": ["Spin–orbit coupling is added to the collinear state by second variation. In r²SCAN the spin moments within atomic spheres are Cr1 2.89, Cr2 2.93, Cr3 2.93, Se1 −0.11, Se2 −0.09, Se3 −0.14, Se4 −0.11 μB. Without spin–orbit coupling, and on a rough k-mesh, the gap is about 0.6 eV.", "The easiest direction comes out as [0.85 0 1]. Spins along [−0.17 0 1] cost 0.0103 meV per magnetic atom more, and along b, the hardest, 0.0166. The barrier between the first two is K = 0.0270 MJ/m³, to within about 0.0001 from the k-points and their smearing. K is less than semilocal functionals usually miss by in an insulator, so which direction is easier isn't settled.", "In meV per magnetic atom, the energy along [−0.17 0 1] less that along [0.85 0 1] is made of +0.0075 from spin–orbit coupling in second variation and +0.0028 from the dipolar fields between the atoms (without a sample's shape). Half the change in each element's spin–orbit energy is K +0.0000, Cr −0.0127, Se +0.0195. That splits what two elements cause together equally between them, and would add up to the first part if second order were exact.", "Orbital moments are means over a site's atoms, projected on orthogonalised (Löwdin) atomic orbitals, in second variation, and positive where parallel to the atom's spin.", "The anisotropy field 2|K|/M would be 0.119 T and the hardness 0.32, but no field, magnetic hardness or energy product is given as a value, since K's sign isn't settled.", "The dipolar part is summed over the spin density of the run without spin–orbit coupling. It leaves out each atom's field on itself, taking an atom to be all the points that lie nearest to it. With touching spheres as the atoms, it would be +0.0024 meV per magnetic atom, in place of +0.0028.", "In its projected form, r²SCAN sees the spin density only along the direction that is being tested, so a tilt of the spins away from that direction has no exchange field. Symmetry lets the spins cant when they lie along some of these directions. The projected form leaves out the energy of that canting, which can exceed the whole anisotropy, and reverse its sign. Second variation in the multicollinear form, which includes canting but can also give an ion a false anisotropy, above all one of spin ½, would make the whole energy along [−0.17 0 1] less that along [0.85 0 1] +0.0052 meV per magnetic atom, in place of +0.0103.", "The finest k-mesh has 480 points, with a smearing of 0.05 eV. The directions are compared by their free energies at that smearing. The PAW data and the cutoff, of 528 eV, are the defaults of the DFT code.", "The remaining notes are on the crystal's structure and ground state.", "The gap depends on the magnetic order: on the k-points of the final runs in r²SCAN, an order with opposed spins at +3.5 meV per Cr has a gap about 0.3 eV wider than the given order's.", "Without a U, the gap in r²SCAN of a compound with moments on an open d shell can be several times too narrow."]}, "run_times": {"this_property": ["r²SCAN single point (14 atoms, 60 k-points, spin-polarised): 60 s on 4 vCPUs (Intel Xeon).", "NumPy and SciPy, dipolar sum over the spin density: 22 s on 4 vCPUs (Intel Xeon).", "r²SCAN single point with force-theorem magnetic anisotropy, continued from the converged state, 3 runs (14 atoms, 60 k-points, spin-polarised): from 2.5 min to 11 min (480-point k-mesh for the non-self-consistent bands) on 4 vCPUs (Intel Xeon), summing to 22 min.", "Together these used 92 vCPU-minutes."]}}